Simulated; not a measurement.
{"formula": "PbZrO3", "space_group": "Pm-3m", "property": "point defect", "of": {"defect": "O vacancy"}, "method": {"name": "r²SCAN supercell at one k-point, searched from several starting structures in PBEsol, corrected for its size, and set against HSE06's band edges", "program": "VASP 6.6.1, with our DFT code for the band edges and the permittivity, and pydefect 0.10.1 for the correction", "known_error": "Seven anion vacancies' levels were 0.6 eV from measured ones on average; formation energies were 0.5 eV off for Schottky and Frenkel pairs, nearly all in halides, and a like calculation of neutral oxygen vacancies was 0.8 eV off."}, "notes": ["The band edges are HSE06's, by our DFT code, 3.5 eV apart. Aligned by the mean electrostatic potential, HSE06's valence-band top lies 0.53 eV below r²SCAN's, and its conduction-band bottom 0.11 eV above r²SCAN's, whose gap is 2.84 eV with the supercell's settings. These values leave out spin–orbit coupling, which narrows the ground state's gap by 0.37 eV. Unless it is said below, a deep level stays put while those edges move, so its depth changes by that edge's shift.", "The remaining notes are on the crystal's structure and ground state.", "The gap in r²SCAN is typically 20 to 30% too narrow, by our tests.", "With spin–orbit coupling a gap in r²SCAN is usually too narrow, so it needn't be nearer the real one than the gap without."], "caution": "Some of these results are doubtful; see the notes after them.", "structure": {"cell": {"a": 4.16}, "sites": [["Pb", "1a", 0, 0, 0], ["Zr", "1b", 0.5, 0.5, 0.5], ["O", "3c", 0, 0.5, 0.5]], "relaxed_in": "r²SCAN", "starting_structure": "a calculated one from the Materials Project"}, "values": {"stable_charges": null, "transition_levels": null, "formation_energy_with_fermi_level_at_valence_band_top_eV": null, "formation_energy_with_fermi_level_in_mid_gap_eV": null}, "ground_state": {"method": "r²SCAN", "program": "our DFT code", "energy_above_hull_meV_per_atom": 92, "magnetic_order": "none"}, "notes_on_the_results": {"notes": ["By its imaginary polar vibration the perfect crystal would distort at 0 K, and these numbers are for the undistorted form.", "Charges from +2 to 0 were calculated, in a supercell of 60 atoms whose images lie 10.2 Å apart. There, at one mean-value k-point, away from Γ, VASP relaxed four defect structures with PBEsol, and then, with r²SCAN, the best at each charge that the defect held. A relaxation stops, often at its first step in the second functional, once it is predicted to gain under 4 meV more in the first or 8 meV in the second, and that gain is counted. One that runs out of steps may have up to 50 meV left. The size correction (after Kumagai and Oba) uses a static permittivity taken as over 200. In our DFT code's perturbation theory with r²SCAN a polar vibration is imaginary, at 135i cm⁻¹, so the crystal has no static permittivity of its own, and that vibration is taken as real and very soft.", "The defect's levels aren't settled, since at a charge of +2 and 0 the whole cell rearranged. Started from the same rearrangement, the perfect supercell falls by 3.67 eV in PBEsol, so at the search's rough settings the crystal itself isn't stable.", "These further numbers aren't settled. States at a charge of +2 and 0 aren't counted, since the whole cell rearranged. If they are counted, then by r²SCAN's own states, at +2 and 0, (+2/0) lies 0.45 eV below the conduction-band bottom. A rearranged cell's energy may include the 3.67 eV that the perfect supercell gains too. The formation energy in mid-gap is then −3.06 eV, under the conditions of growth that favour the defect most.", "The remaining notes are on the crystal's structure and ground state.", "Another structure of this formula, a measured one (COD 2003071) in space group Pbam, lies 58 meV per atom below the crystal."]}, "run_times": {"this_property": ["Our DFT code, r²SCAN single point (5 atoms, 128 k-points): 5 s on 4 vCPUs (Intel Xeon 6975P-C).", "Our DFT code, HSE06 single point with band energies (5 atoms, 128 k-points, bands at 1 k-point): 38 s on 16 vCPUs (AMD EPYC).", "Our DFT code, r²SCAN single point with band energies (5 atoms, 256 k-points, bands at 4 k-points): 3 s on 4 vCPUs (Intel Xeon Platinum 8488C).", "Our DFT code, r²SCAN DFPT Γ-point phonons, permittivity and Born charges with their ground state (5 atoms, 256 k-points, further k-points of its own for the field's response): 20 s on 4 vCPUs (Intel Xeon).", "pydefect, finite-size charge corrections, 2 runs: 2 s each on 4 vCPUs (AMD EPYC).", "Its runs, timed or not, include those on the perfect crystal, and any on an element, but not those behind its hull of competing phases."]}}